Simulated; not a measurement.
{"material": "amorphous SiO₂/largely crystalline HfO₂ with an oxide layer of 75% Be and 25% Sr", "family": "dipole layers between amorphous silica and largely crystalline hafnia", "design": {"dopant": "Be", "codopant": "Sr", "share": 25}, "added_cations_1e14_per_cm2": {"Be": 5.44, "Sr": 1.81}, "method": "Learned potentials made this structure. NEP89 quenched the two films, and PET-MAD relaxed them, and then, with every mass set to 25 u, melted the middle of the stack at 5000 K, held it at 3200 K for 4.5 ps, cooled it to 1400 K in 9 ps and then to 100 K, and relaxed it. r²SCAN at 500 eV (PAW, Γ point, dipole correction) then relaxed it for up to 12 steps, towards 0.12 eV/Å. Atoms tagged 0 stayed where the potentials put them, and those tagged 2 moved as one body. The undoped stacks' and crystalline oxides' values were calculated beforehand in the DFT code, with the same PAW files. A threshold shift is the vacuum step of a blank, which is the same stack with a layer of HfO₂, less this stack's.", "check_against_measurements": "This method missed its check: for six elements, differences between mean shifts were 0.32 V off, where 0.25 was allowed and predicting no change gives 0.44. That supports a large change's direction, and not its size. The other quantities are unchecked. No measured shift was compared for Be. Measured with Sr alone, in other stacks: the most negative of five caps of unknown dose (Kirsch et al., Applied Physics Letters, 2008), whose shifts were 0.25 to 0.6 V in size (Sivasubramani et al., VLSI Symposium 2007).", "limits": "There is no silicon channel, gate metal or fixed charge, and the layer was put at the interface by hand. The potentials have no explicit long-range electrostatics. PET-MAD's energies favour large dipoles more than r²SCAN's do, so it probably exaggerates differences between layers. The slab's free faces can set its gap. The melt's height is fixed by an assumed volume for each oxide, which the added thickness mostly repeats.", "note": "This is one small glass. Its step scatters from glass to glass by 0.6 to 1.2 V, depending on the layer, so only the mean of many is a prediction. A state's shares are as the DFT code divides it among the atoms, and another division would give other shares.", "zero_of_the_shifts": "The blank only adds HfO₂ to HfO₂, which should shift nothing, yet its vacuum step lies 0.26 ± 0.05 V from that of the stack with no layer, for an unknown cause. So the zero of these shifts is unsure by about that much, and those from the blank were mostly more negative than the measured ones.", "threshold_shift_of_all_cells_V": {"mean": -0.321, "standard_error": 0.072, "cells": 128, "mean_from_the_stack_with_no_layer": -0.056}, "r2SCAN": {"vacuum_step_hafnia_less_silica_eV": 0.088, "slab_gap_eV": 4.189, "highest_filled_state_shares": {"Si": 0.0, "O": 0.95, "Hf": 0.05, "Be": 0.0, "Sr": 0.0}, "lowest_empty_state_shares": {"Si": 0.17, "O": 0.71, "Hf": 0.02, "Be": 0.0, "Sr": 0.1}, "threshold_shift_V": -2.392, "largest_force_left_eV_per_angstrom": 0.119, "dopants": {"Be": {"effective_coordination_number": 3.69, "oxygen_bond_angstrom": 1.615, "share_of_its_oxygens_on_Si": 0.48, "share_of_its_oxygens_on_Hf": 0.71}, "Sr": {"effective_coordination_number": 4.74, "oxygen_bond_angstrom": 2.53, "share_of_its_oxygens_on_Si": 0.9, "share_of_its_oxygens_on_Hf": 0.2}}, "Si_O_Si_bridges": 41, "oxygens_on_one_Si": 14, "O_O_bonds": 0}, "structure_from_the_learned_potentials": {"cell_angstrom": [10.5, 10.5, 28.0], "elements": "Si O Si Si Si O O Si O O Si O O O O O Si O Si O O O O Si O Si Si O O O O Si O O O Si Si Si O O O Si Si Si Si O Si O O O O O O Si O O Si O O O O O O O O O Si O O Si O O Hf Hf O O O O Hf O Hf O O O O O O O Hf O O O O Hf Hf O O O Hf Hf O O Hf Hf O O O Hf O O O O O O O Hf Hf O Hf O O O O O O O O Hf O Hf O Hf Hf O O Hf O Hf O Hf O Hf Hf O O Be O Be O O O Be O Sr Be O Be Be Sr O", "tags": "0001010000011000011101010110001101000011101101101010110000110100111010112122212111221112112122221221222122112211222122111122111212112112212211111111111111111111", "positions_angstrom": [[4.517, 4.554, 6.239], [3.075, 4.313, 6.932], [4.161, 9.939, 6.256], [5.921, 8.691, 15.34], [8.043, 7.101, 6.322], [4.34, 0.682, 10.3], [4.951, 3.144, 5.582], [3.866, 0.668, 8.737], [1.1, 3.578, 8.599], [8.564, 9.489, 8.687], [5.426, 1.963, 6.599], [8.491, 3.809, 12.767], [0.653, 2.998, 12.848], [9.339, 2.092, 8.327], [1.422, 2.11, 6.492], [8.844, 5.83, 5.725], [1.598, 0.598, 7.072], [5.742, 7.989, 13.918], [5.833, 0.958, 11.117], [6.903, 8.256, 10.36], [9.036, 8.365, 6.384], [4.742, 7.302, 11.622], [6.899, 2.22, 7.165], [0.758, 6.656, 12.25], [2.257, 0.732, 8.551], [6.238, 6.924, 10.997], [7.9, 9.514, 10.149], [7.51, 6.721, 7.819], [4.508, 1.939, 7.953], [8.569, 0.456, 6.43], [1.211, 7.049, 10.796], [9.812, 10.337, 12.39], [5.689, 4.797, 7.346], [1.834, 5.416, 12.587], [2.621, 10.382, 6.036], [6.006, 6.187, 8.118], [9.541, 4.578, 6.44], [8.461, 1.982, 6.946], [9.382, 0.259, 16.261], [5.65, 6.052, 9.677], [0.887, 10.13, 12.609], [9.264, 9.726, 7.22], [3.168, 4.98, 13.405], [4.314, 7.735, 13.16], [1.624, 3.633, 7.046], [5.882, 2.461, 11.59], [8.328, 10.412, 15.076], [5.227, 0.574, 5.784], [7.162, 6.058, 11.901], [0.638, 4.596, 6.181], [9.074, 9.874, 13.77], [5.017, 7.252, 7.397], [7.43, 9.167, 15.602], [5.723, 0.688, 13.914], [9.304, 4.631, 8.074], [4.519, 5.859, 5.248], [5.155, 7.275, 5.771], [0.322, 10.137, 7.265], [0.849, 7.644, 13.591], [5.07, 10.134, 15.054], [6.736, 7.377, 5.387], [2.962, 4.137, 14.773], [4.384, 8.617, 5.349], [4.37, 9.854, 7.895], [9.099, 9.45, 11.226], [9.876, 3.502, 10.546], [9.702, 2.942, 12.104], [8.979, 3.137, 5.924], [0.739, 2.451, 16.795], [10.008, 3.449, 8.959], [5.906, 10.471, 12.458], [9.773, 6.128, 12.647], [3.601, 2.897, 21.232], [1.503, 1.729, 18.582], [8.844, 1.486, 20.747], [3.603, 1.525, 22.706], [1.854, 4.015, 20.93], [8.656, 4.872, 18.214], [0.102, 2.9, 21.227], [6.65, 4.103, 16.632], [5.219, 1.561, 18.521], [1.633, 9.498, 15.289], [5.35, 1.486, 20.746], [3.599, 6.784, 22.677], [4.528, 2.245, 16.689], [5.824, 3.891, 14.198], [6.839, 0.046, 18.66], [1.856, 9.271, 20.918], [2.372, 6.403, 18.443], [4.607, 1.788, 13.723], [7.102, 4.345, 22.751], [9.612, 7.654, 16.604], [3.598, 4.342, 22.752], [0.105, 8.155, 21.198], [5.35, 5.493, 22.316], [8.85, 4.012, 20.935], [1.852, 7.734, 17.194], [3.608, 9.581, 22.736], [8.855, 0.23, 22.324], [9.952, 6.631, 14.846], [5.35, 4.013, 20.94], [0.104, 4.345, 22.745], [7.104, 8.151, 21.202], [3.087, 0.243, 15.816], [0.101, 6.785, 22.67], [5.347, 6.74, 20.724], [2.062, 0.136, 17.503], [8.533, 1.066, 18.738], [5.359, 9.269, 20.921], [1.854, 6.744, 20.72], [0.488, 5.615, 18.546], [4.53, 10.357, 17.735], [7.099, 1.527, 22.708], [0.106, 9.582, 22.736], [0.104, 1.526, 22.697], [9.05, 6.854, 18.514], [3.606, 8.152, 21.2], [7.099, 6.785, 22.679], [0.976, 3.218, 14.914], [7.272, 7.846, 18.962], [0.464, 5.133, 15.346], [3.233, 8.908, 13.237], [8.846, 6.741, 20.721], [7.108, 9.582, 22.742], [8.213, 5.656, 14.579], [3.45, 2.397, 19.097], [10.451, 8.212, 19.04], [1.853, 5.493, 22.309], [0.005, 2.983, 19.176], [7.099, 2.898, 21.233], [9.481, 2.67, 14.966], [4.658, 4.091, 16.108], [8.851, 5.492, 22.311], [8.531, 2.405, 17.281], [6.962, 2.712, 19.065], [5.357, 0.23, 22.325], [1.858, 1.488, 20.745], [7.706, 3.779, 14.851], [8.854, 9.27, 20.919], [1.857, 0.231, 22.322], [2.19, 1.566, 14.736], [0.538, 9.202, 17.257], [5.462, 8.727, 18.444], [3.856, 6.353, 13.894], [5.376, 7.934, 16.621], [5.166, 3.16, 12.862], [7.19, 1.078, 14.609], [9.705, 1.946, 16.361], [9.353, 1.358, 12.013], [10.409, 0.32, 18.65], [3.93, 4.079, 12.296], [8.347, 5.447, 12.647], [3.616, 5.165, 17.448], [3.027, 5.611, 10.344], [10.112, 4.367, 18.551], [3.752, 7.911, 19.107], [1.65, 9.044, 13.708], [7.653, 3.673, 17.855], [2.56, 1.36, 12.323], [7.001, 0.38, 10.161]]}, "structure_after_r2SCAN": {"cell_angstrom": [10.5, 10.5, 28.0], "elements": "Si O Si Si Si O O Si O O Si O O O O O Si O Si O O O O Si O Si Si O O O O Si O O O Si Si Si O O O Si Si Si Si O Si O O O O O O Si O O Si O O O O O O O O O Si O O Si O O Hf Hf O O O O Hf O Hf O O O O O O O Hf O O O O Hf Hf O O O Hf Hf O O Hf Hf O O O Hf O O O O O O O Hf Hf O Hf O O O O O O O O Hf O Hf O Hf Hf O O Hf O Hf O Hf O Hf Hf O O Be O Be O O O Be O Sr Be O Be Be Sr O", "tags": "0001010000011000011101010110001101000011101101101010110000110100111010112122212111221112112122221221222122112211222122111122111212112112212211111111111111111111", "positions_angstrom": [[4.517, 4.554, 6.239], [3.075, 4.313, 6.932], [4.161, 9.939, 6.256], [5.606, 8.874, 15.167], [8.043, 7.101, 6.322], [4.276, 0.712, 10.296], [4.951, 3.144, 5.582], [3.866, 0.668, 8.737], [1.1, 3.578, 8.599], [8.564, 9.489, 8.687], [5.426, 1.963, 6.599], [8.292, 3.858, 12.647], [0.512, 3.05, 12.753], [9.339, 2.092, 8.327], [1.422, 2.11, 6.492], [8.844, 5.83, 5.725], [1.598, 0.598, 7.072], [5.492, 8.116, 13.771], [5.789, 1.065, 11.026], [6.74, 8.308, 10.251], [9.036, 8.365, 6.384], [4.54, 7.432, 11.477], [6.899, 2.22, 7.165], [0.526, 6.702, 12.042], [2.257, 0.732, 8.551], [6.072, 7.006, 10.954], [7.769, 9.544, 10.084], [7.51, 6.721, 7.819], [4.508, 1.939, 7.953], [8.569, 0.456, 6.43], [0.966, 7.141, 10.594], [9.592, 10.43, 12.331], [5.689, 4.797, 7.346], [1.655, 5.493, 12.327], [2.621, 10.382, 6.036], [6.006, 6.187, 8.118], [9.541, 4.578, 6.44], [8.461, 1.982, 6.946], [8.986, 0.44, 16.221], [5.582, 6.064, 9.653], [0.666, 10.198, 12.493], [9.264, 9.726, 7.22], [2.976, 5.044, 13.15], [4.077, 7.818, 13.022], [1.624, 3.633, 7.046], [5.85, 2.596, 11.38], [8.012, 10.586, 14.974], [5.227, 0.574, 5.784], [6.949, 6.181, 11.93], [0.638, 4.596, 6.181], [8.865, 10.061, 13.738], [5.017, 7.252, 7.397], [7.103, 9.34, 15.461], [5.474, 0.876, 13.772], [9.304, 4.631, 8.074], [4.519, 5.859, 5.248], [5.155, 7.275, 5.771], [0.322, 10.137, 7.265], [0.629, 7.68, 13.381], [4.774, 10.315, 14.858], [6.736, 7.377, 5.387], [2.759, 4.165, 14.488], [4.384, 8.617, 5.349], [4.37, 9.854, 7.895], [8.878, 9.469, 11.241], [9.82, 3.57, 10.517], [9.533, 3.009, 12.055], [8.979, 3.137, 5.924], [0.396, 2.527, 16.633], [10.008, 3.449, 8.959], [5.859, 10.612, 12.38], [9.577, 6.139, 12.483], [3.145, 2.992, 21.013], [1.082, 1.775, 18.412], [8.388, 1.582, 20.528], [3.147, 1.62, 22.487], [1.398, 4.11, 20.711], [8.254, 5.0, 18.081], [-0.354, 2.996, 21.008], [6.345, 4.475, 16.438], [4.824, 1.716, 18.308], [1.188, 9.513, 15.098], [4.893, 1.582, 20.527], [3.143, 6.88, 22.458], [4.421, 2.542, 16.542], [5.677, 3.973, 13.991], [6.468, 0.228, 18.41], [1.4, 9.367, 20.699], [1.963, 6.5, 18.23], [4.396, 1.953, 13.395], [6.645, 4.441, 22.532], [9.22, 7.726, 16.404], [3.142, 4.438, 22.533], [-0.352, 8.25, 20.979], [4.893, 5.588, 22.097], [8.394, 4.107, 20.716], [1.421, 7.832, 17.002], [3.151, 9.676, 22.517], [8.398, 0.326, 22.105], [9.774, 6.68, 14.694], [4.893, 4.108, 20.721], [-0.353, 4.44, 22.526], [6.648, 8.247, 20.983], [2.702, 0.089, 15.696], [-0.356, 6.88, 22.451], [4.891, 6.835, 20.505], [1.625, 0.17, 17.351], [8.146, 1.291, 18.448], [4.902, 9.365, 20.702], [1.397, 6.84, 20.501], [0.104, 5.692, 18.332], [4.115, 10.511, 17.501], [6.642, 1.622, 22.489], [-0.351, 9.678, 22.517], [-0.353, 1.621, 22.478], [8.582, 6.957, 18.307], [3.149, 8.248, 20.981], [6.642, 6.88, 22.46], [0.807, 3.263, 14.797], [6.816, 7.965, 18.733], [0.306, 5.191, 15.193], [2.986, 8.982, 13.151], [8.389, 6.837, 20.502], [6.652, 9.677, 22.522], [8.075, 5.668, 14.434], [3.01, 2.487, 18.861], [9.999, 8.294, 18.845], [1.397, 5.588, 22.09], [-0.49, 3.042, 18.939], [6.642, 2.994, 21.014], [9.307, 2.691, 14.713], [4.408, 4.346, 15.89], [8.395, 5.588, 22.092], [8.102, 2.674, 16.893], [6.58, 2.871, 18.815], [4.9, 0.326, 22.106], [1.401, 1.584, 20.526], [7.48, 3.797, 14.793], [8.398, 9.365, 20.7], [1.401, 0.326, 22.103], [2.047, 1.584, 14.696], [0.069, 9.28, 17.132], [5.032, 8.88, 18.261], [3.641, 6.41, 13.72], [4.956, 8.136, 16.409], [5.05, 3.306, 12.607], [6.912, 1.281, 14.525], [9.396, 2.109, 16.147], [9.176, 1.433, 11.883], [9.974, 0.418, 18.528], [3.807, 4.233, 12.028], [8.137, 5.49, 12.636], [3.246, 5.329, 17.199], [2.877, 5.822, 10.142], [9.702, 4.478, 18.379], [3.324, 8.041, 18.879], [1.359, 9.088, 13.534], [7.23, 3.886, 17.642], [2.353, 1.4, 12.203], [6.896, 0.424, 10.029]]}, "run_times": ["melt and quench of 2 cells with the learned potential PET-MAD, 64 runs (160 atoms): 2,404 to 5,234 s each on 4 vCPUs (AMD EPYC, Intel Xeon).", "r²SCAN relaxation, 128 runs (160 atoms): 104 to 851 s each on 16 vCPUs (AMD EPYC, Intel Xeon).", "HSE06 single point, 4 runs (160 atoms): 372 to 573 s each on 16 vCPUs (AMD EPYC, Intel Xeon)."]}